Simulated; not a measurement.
{"formula": "Bi3AlMo2O12", "space_group": "C2/c", "property": "spin–orbit splittings at the band edges", "method": {"name": "r²SCAN with spin–orbit coupling", "program": "dft", "known_error": "In our tests on 11 semiconductors with no atom heavier than tellurium, r²SCAN's split-off energies were typically 5% under the measured ones (in Carrier and Wei, arXiv:cond-mat/0403409), while its gaps are usually too narrow, and its spin splittings have had only one test against measurement (Sakano et al., arXiv:1205.3005)."}, "notes": ["The bands, and so the gap, were made self-consistent with spin–orbit coupling, with no atom moved.", "The crystal has an inversion, which with time reversal keeps every level twofold, so no band's spins are split.", "Coordinates of k are in the reciprocal axes of the conventional cell.", "The remaining notes are on the crystal's structure and ground state.", "With spin–orbit coupling a gap in r²SCAN is usually too narrow, so it needn't be nearer the real one than the gap without."], "caution": "The crystal's structure or ground state is in some doubt; see the notes after the results.", "structure": {"cell": {"a": 16.849, "b": 11.672, "c": 5.211, "beta": 107.73}, "sites": [["Bi", "4e", 0, 0.1527, 0.25], ["Bi", "8f", 0.1467, 0.3887, 0.3993], ["Al", "4e", 0, 0.6252, 0.25], ["Mo", "8f", 0.1702, 0.1278, 0.9278], ["O", "8f", 0.0461, 0.2965, 0.535], ["O", "8f", 0.0833, 0.4524, 0.9801], ["O", "8f", 0.0926, 0.0471, 0.6964], ["O", "8f", 0.1169, 0.2072, 0.1269], ["O", "8f", 0.2173, 0.2132, 0.7387], ["O", "8f", 0.2493, 0.0413, 0.1463]], "relaxed_in": "r²SCAN", "starting_structure": "a guess, made by putting other elements into another crystal's structure, and relaxing or resizing it with learned potentials"}, "values": {"r²SCAN_gap_without_the_coupling_eV": 3.01, "r²SCAN_gap_with_the_coupling_eV": 2.89, "valence_top_at": "near k = (0.62, 0, 0.35)", "conduction_bottom_at": "near k = (0.17, 0, −0.42)", "valence_spin_splitting_meV": 0, "valence_spin_splitting_coefficient_α_eV_Å": 0, "conduction_spin_splitting_meV": 0, "conduction_spin_splitting_coefficient_α_eV_Å": 0}, "ground_state": {"method": "r²SCAN", "program": "dft", "energy_above_hull_meV_per_atom": 1, "magnetic_order": "none"}, "notes_on_the_results": {"notes": ["Without the coupling, neither edge is a threefold level that lies clear of the other bands, so no split-off energy is given.", "The remaining notes are on the crystal's structure and ground state.", "The ground state's band edges weren't searched for again with spin–orbit coupling, so its gap with that may be too wide.", "Without spin–orbit coupling, a wide gap in r²SCAN of an oxide of Bi is typically within about 10% of the measured edge of absorption."]}, "run_times": {"this_property": ["r²SCAN+SOC single point with band energies (36 atoms, 24 k-points, with a search for the band edges over many further k-points): 55 s on 16 vCPUs (AMD EPYC)."]}}